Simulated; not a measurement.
{"material": "amorphous Co₇₂B₂₃Ta₅", "nominal_atomic_percent": {"B": 23.0, "Co": 72.0, "Ta": 5.0}, "how_its_cells_were_made": "The learned potential PET-OMat-S 1.0 cooled 4 melts of about 100 atoms (starting temperature 2500 to 2600 K) at 69 to 73 K/ps, with its pressure corrected to DFT's, to 45% of their starting temperature, and then to 300 K in a few ps. VASP, in r²SCAN at one k-point, with collinear spin from a ferromagnetic start, then relaxed each glass's atoms and volume at 0 K. So fast a quench leaves more disorder than a real glass has, and the composition may really crystallise or unmix.", "cell": "Number 1 of 4. One cell's values scatter about the glass's.", "atoms_in_the_cell": {"B": 23, "Co": 72, "Ta": 5}, "structure": {"method": "A learned potential's quench, relaxed in r²SCAN by VASP.", "cubic_cell_side_angstrom": 9.97, "positions_angstrom": {"B": [[7.91, 7.05, 1.88], [5.52, 1.86, 5.76], [2.09, 3.28, 1.36], [6.21, 8.69, 5.37], [3.95, 7.35, 7.44], [7.69, 9.93, 0.49], [9.33, 0.49, 6.33], [4.64, 8.45, 0.79], [9.63, 0.27, 0.94], [8.8, 6.74, 5.17], [1.01, 7.34, 0.67], [4.37, 5.5, 0.37], [6.39, 4.71, 5.5], [0.91, 2.82, 6.88], [6.7, 6.4, 7.95], [0.94, 9.68, 6.15], [8.07, 2.64, 8.42], [9.59, 4.91, 9.65], [3.35, 0.48, 7.51], [4.59, 3.9, 7.81], [3.29, 4.6, 6.79], [7.31, 1.65, 2.94], [4.83, 1.67, 0.35]], "Co": [[3.14, 9.58, 1.37], [6.58, 8.38, 1.17], [9.81, 6.85, 9.07], [7.62, 6.45, 9.84], [1.13, 1.59, 0.29], [0.28, 9.51, 4.25], [5.34, 5.38, 3.92], [5.28, 7.13, 9.35], [4.49, 7.53, 5.07], [1.65, 5.11, 0.18], [2.63, 0.35, 3.96], [4.62, 9.24, 3.27], [3.14, 1.08, 9.4], [3.05, 5.56, 4.1], [6.47, 2.32, 9.47], [3.11, 1.75, 5.94], [3.42, 5.55, 8.56], [8.17, 4.71, 8.27], [1.96, 3.94, 5.54], [8.25, 8.77, 5.42], [1.3, 0.93, 7.76], [5.1, 5.69, 6.81], [3.51, 4.7, 1.95], [8.25, 1.82, 0.99], [2.53, 3.16, 8.02], [8.5, 6.91, 7.2], [9.74, 3.53, 4.74], [4.56, 3.61, 5.55], [3.94, 3.43, 9.87], [5.96, 0.71, 1.74], [0.09, 3.06, 8.76], [8.35, 4.82, 5.94], [3.43, 1.86, 1.77], [9.4, 7.54, 3.35], [8.36, 9.77, 2.61], [5.6, 9.89, 9.38], [5.79, 8.15, 7.23], [0.05, 3.53, 1.07], [4.19, 7.11, 2.55], [2.25, 8.0, 4.16], [4.72, 1.68, 3.83], [6.76, 7.85, 3.5], [9.7, 8.92, 7.71], [7.57, 8.59, 8.75], [2.81, 2.98, 3.67], [8.54, 3.14, 2.85], [6.81, 6.69, 5.55], [2.63, 6.4, 6.18], [3.66, 8.84, 8.8], [9.07, 8.33, 0.73], [9.59, 5.98, 1.43], [0.59, 5.79, 4.65], [8.9, 2.52, 6.66], [1.73, 6.64, 2.42], [7.8, 4.26, 0.75], [1.23, 9.18, 9.64], [4.75, 1.86, 7.77], [0.93, 1.59, 5.35], [8.65, 1.32, 4.54], [8.96, 0.79, 8.92], [6.55, 3.38, 7.08], [1.1, 4.43, 2.87], [5.91, 4.78, 9.15], [6.55, 0.33, 4.27], [3.04, 7.17, 0.47], [0.57, 7.7, 5.91], [4.69, 0.0, 5.86], [5.99, 5.94, 1.59], [6.81, 2.99, 4.59], [2.7, 8.86, 6.49], [1.02, 9.04, 2.09], [1.89, 7.33, 8.25]], "Ta": [[7.88, 5.32, 3.44], [5.81, 3.34, 2.01], [7.04, 0.67, 7.08], [0.65, 1.68, 2.75], [0.7, 5.13, 7.38]]}}, "density": {"method": "The volume that VASP's r²SCAN gave after the learned potential's quench.", "known_error": "Against 31 measured amorphous metals it was 3% high on average, and its root-mean-square error in a change was 9%.", "g_per_cm3": 9.04}}